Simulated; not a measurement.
{"formula": "Bi(BF4)3", "space_group": "P6_3/m", "property": "electronic permittivity and Born charges", "method": {"name": "HSE06 perturbation theory, with the ions held, on the structure from r²SCAN", "program": "dft", "known_error": "In our tests of HSE06 on 19 crystals without moments, the electronic permittivity was typically 2% from the measured one, and at worst 35% too low."}, "notes": ["The indices and the reflectance, at normal incidence, hold well below the gap and above the vibrations, and the polarisability is by Clausius and Mossotti's relation. A single permittivity is a mean over directions, and the single index and the reflectance follow from the mean electronic permittivity. The principal indices are listed lowest first, and the birefringence is their spread.", "Tensors have x along a and y in the plane of a and b, and a Born tensor is that of the atom at its site's listed position, with a row for each direction of the field. An element's sites are numbered in the structure's order.", "The structure's stability wasn't tested in HSE06.", "The values leave out spin–orbit coupling.", "The remaining notes are on the crystal's structure and ground state.", "Without spin–orbit coupling, the gap in r²SCAN of a compound of Pb, Bi or Po can be far wider than the real one, as it is in PbTe and Bi₂Te₃.", "With spin–orbit coupling a gap in r²SCAN is usually too narrow, so it needn't be nearer the real one than the gap without."], "structure": {"cell": {"a": 8.947, "c": 5.754}, "sites": [["Bi", "2c", "1/3", "2/3", 0.25], ["B", "6h", 0.3836, 0.0923, 0.25], ["F", "6h", 0.0245, 0.4738, 0.25], ["F", "6h", 0.2123, 0.0115, 0.25], ["F", "12i", 0.2018, 0.7456, 0.5515]], "relaxed_in": "r²SCAN", "starting_structure": "a guess, made by putting other elements into another crystal's structure, and relaxing or resizing it with learned potentials"}, "values": {"electronic_permittivity": 2.07, "refractive_index": 1.44, "principal_refractive_indices": [1.428, 1.428, 1.457], "birefringence": 0.03, "reflectance_below_the_gap": 0.032, "electronic_polarisability_Å3_per_formula_unit": 12.5, "electronic_permittivity_tensor": [[2.04, 0, 0], [0, 2.04, 0], [0, 0, 2.12]], "born_charges_e": [{"site": "Bi", "mean": 4.46, "tensor": [[4.2, -0.18, 0], [0.18, 4.2, 0], [0, 0, 4.99]]}, {"site": "B", "mean": 2.65, "tensor": [[2.12, 0.24, 0], [-0.39, 2.96, 0], [0, 0, 2.86]]}, {"site": "F1", "mean": -1.06, "tensor": [[-1.06, -0.91, 0], [-0.57, -1.57, 0], [0, 0, -0.56]]}, {"site": "F2", "mean": -0.79, "tensor": [[-0.97, -0.29, 0], [-0.22, -0.81, 0], [0, 0, -0.59]]}, {"site": "F3", "mean": -1.14, "tensor": [[-1.16, -0.12, 0.85], [-0.06, -0.58, 0.05], [0.86, 0.04, -1.69]]}]}, "ground_state": {"method": "r²SCAN", "program": "dft", "energy_above_hull_meV_per_atom": 0, "magnetic_order": "none"}, "run_times": {"this_property": ["HSE06 single point (32 atoms, 12 k-points): 16 s on 16 vCPUs (AMD EPYC).", "HSE06 DFPT permittivity and Born charges with their ground state (32 atoms, 12 k-points, further k-points of its own for the field's response): 97 s on 16 vCPUs (AMD EPYC).", "Together these used 30 vCPU-minutes."]}}